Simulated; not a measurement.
{"formula": "Ni10Ga3Al3", "space_group": "Pm", "property": "Bader charges", "method": {"name": "r²SCAN, with Bader's analysis of the density", "program": "our DFT code", "known_error": "In our tests on over 100 crystals, our DFT code's and VASP's mean charges of an element differed by 0.01 e in the median, and by about 0.3 e at most, in perchlorates, where our DFT code's match a calculation with all the electrons."}, "notes": ["Sites are numbered by element in the order of the structure's list, and are given only where an element's atoms differ by 0.05 e or more.", "A Bader charge is not an oxidation state: in a salt it's usually smaller, and in an alloy it also counts how the atoms share the space.", "Our own script averages the atoms' charges, and gives any maximum of the density on a bond between two like atoms of a non-metal or metalloid to those atoms.", "Electrons between the atoms, as in an electride, count as an atom's unless the density has a maximum there."], "structure": {"cell": {"a": 4.982, "b": 3.696, "c": 9.965, "beta": 96.09}, "sites": [["Ni", "1a", 0, 0, 0], ["Ni", "1a", 0.001, 0, 0.4992], ["Ni", "1a", 0.0018, 0, 0.2496], ["Ni", "1a", 0.0036, 0, 0.7486], ["Ni", "1a", 0.5014, 0, 0.7499], ["Ni", "1a", 0.5021, 0, 0.2505], ["Ni", "1b", 0.2754, 0.5, 0.3867], ["Ni", "1b", 0.2756, 0.5, 0.8866], ["Ni", "1b", 0.7272, 0.5, 0.1134], ["Ni", "1b", 0.7281, 0.5, 0.6122], ["Ga", "1a", 0.498, 0, 0.0013], ["Ga", "1a", 0.5015, 0, 0.4999], ["Ga", "1b", 0.7825, 0.5, 0.8591], ["Al", "1b", 0.2216, 0.5, 0.1405], ["Al", "1b", 0.2222, 0.5, 0.6385], ["Al", "1b", 0.7816, 0.5, 0.3598]], "relaxed_in": "r²SCAN", "starting_structure": "a calculated one from the Materials Project"}, "values": {"mean_charges_e": {"Ni": -0.67, "Ga": 0.25, "Al": 1.97}, "charges_of_unlike_sites_e": {"Ni1": -0.52, "Ni2": -0.79, "Ni3": -0.79, "Ni4": -0.5, "Ni5": -0.51, "Ni6": -0.8, "Ni7": -0.84, "Ni8": -0.53, "Ni9": -0.71, "Ni10": -0.68, "Ga1": 0.22, "Ga2": 0.13, "Ga3": 0.41}, "mean_basin_volumes_Å3": {"Ni": 13.1, "Ga": 11.8, "Al": 5.4}}, "ground_state": {"method": "r²SCAN", "program": "our DFT code", "energy_above_hull_meV_per_atom": 1, "magnetic_order": "none"}, "run_times": {"this_property": ["Our DFT code, r²SCAN single point with Bader charges (16 atoms, 504 k-points): 69 s on 16 vCPUs (AMD EPYC)."]}}